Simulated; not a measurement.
{"formula": "CsLiGa2H8", "space_group": "R-3", "property": "orbital make-up of the electronic states", "method": {"name": "r²SCAN, with Löwdin's projections of the states", "program": "our DFT code", "known_error": "In our tests on 61 crystals, our DFT code and VASP agreed within 0.05 eV on a centre and 1 point on a share nine times in ten, but another choice of orbitals often changes a share by 10 to 60% of itself, and typically moves a centre by 0.1 eV, or by 0.3 for an early metal's d and 0.7 for a metal's p."}, "notes": ["Our DFT code projects the states on free atoms' orbitals, made orthogonal by Löwdin's method, and our own script averages over energy, so counts and shares are approximate.", "A shell's centre is the mean energy of the middle 80% of its filled states, over all its element's atoms, and its marks are the means around their 10% and 90% points. Its count includes its share of the bonds, so a formally empty shell has one too.", "Energies are from the valence-band top, and states are counted down to −12 eV, or −17 for Cs 5p, Ga 4s and Ga 4p. A shell may have gaps between its marks, so its centre is a mean and needn't be a level. Weight in a distant band can pull a mark far out, and the centre too.", "The shares of the highest filled and the lowest empty state are means over any states that are degenerate with them. Those within 0.3 eV can differ, since a flatter band nearby can outweigh that state.", "The empty d shell of Cs isn't projected on, so the other atoms' shares take in part of that weight.", "These states are calculated without spin–orbit coupling, which would split Cs 5p.", "The remaining notes are on the crystal's structure and ground state.", "The gap in r²SCAN is typically 20 to 30% too narrow, by our tests."], "caution": "Some of these results are doubtful; see the notes after them.", "structure": {"cell": {"a": 5.138, "c": 23.99}, "sites": [["Cs", "3a", 0, 0, 0], ["Li", "3b", 0, 0, 0.5], ["Ga", "6c", 0, 0, 0.2351], ["H", "6c", 0, 0, 0.3017], ["H", "18f", 0.0164, 0.4004, 0.8828]], "relaxed_in": "r²SCAN", "starting_structure": "a calculated one from the Alexandria database"}, "values": {"filled_shells": {"Cs 5p": {"electrons_per_atom": 5.9, "centre_eV": -6.46, "lower_mark_eV": -6.8, "upper_mark_eV": -5.5}, "Ga 4s": {"electrons_per_atom": 0.9, "centre_eV": -5.19, "lower_mark_eV": -6.3, "upper_mark_eV": -4.7}, "Ga 4p": {"electrons_per_atom": 2.1, "centre_eV": -0.79, "lower_mark_eV": -2.2, "upper_mark_eV": -0.1}, "H 1s": {"electrons_per_atom": 1.2, "centre_eV": -1.41, "lower_mark_eV": -5.3, "upper_mark_eV": -0.1}}, "shares_within_0.3_eV_of_the_valence_band_top_percent": {"H 1s": 66, "Ga 4p": 30, "the rest": 4}, "shares_within_0.3_eV_of_the_conduction_band_bottom_percent": {"Ga 4p": 37, "H 1s": 15, "Ga 4s": 7, "the rest": 41}, "shares_of_the_highest_filled_state_percent": {"H 1s": 71, "Ga 4p": 26, "the rest": 3}, "shares_of_the_lowest_empty_state_percent": {"Ga 4p": 44, "H 1s": 13, "Ga 4s": 1, "the rest": 42}}, "ground_state": {"method": "r²SCAN", "program": "our DFT code", "energy_above_hull_meV_per_atom": 12, "magnetic_order": "none"}, "notes_on_the_results": {"notes": ["The highest energy at which Cs 5p holds most of the states is −6.24 eV, and the next band begins 0.30 eV above that.", "The rest of the states lies in shells that aren't named, such as most elements' outer s, or in no orbital, as between the atoms. At the conduction-band bottom it is so large that the named shells are a poor description. Most metals' empty p shells aren't projected on, so their neighbours' counts and shares take in part of that weight."]}, "run_times": {"this_property": ["Our DFT code, r²SCAN single point with density of states (12 atoms, 6×6×6 k-mesh, 13×13×13 k-mesh for the density of states): 22 s on 16 vCPUs (Intel Xeon)."]}}